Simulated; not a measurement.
{"formula": "Cu2GeF6", "space_group": "P4_2/mnm", "property": "relaxed structure and formation energy", "method": {"name": "r²SCAN", "program": "dft", "known_error": "On oxides and halides in our tests, it missed measured formation enthalpies by 0.07 eV per atom and volumes by 1% on average. Its competing phases and elements may have used any of our builds. Put on one zero, their energies agreed within 0.13 meV per atom in nine of ten, but about one magnetic run in fifty ended in another state."}, "notes": ["A learned potential took the relaxation's first steps, and DFT finished it. No distortion of lower symmetry was looked for, except any that an order of spins or orbitals brings, so the crystal may be unstable against one.", "The hull is built from a list of measured and predicted phases of these elements, in the same method. Most of those were relaxed by a learned potential and then loosely by DFT, which in a few left the potential's cell as it was.", "In our tests the cohesive energies of 22 transition metals missed by 0.4 eV per atom on average, and a compound carries its elements' errors in proportion.", "A label such as F1 counts that element's sites, in the structure's order.", "The formation energy is relative to fcc Cu, diamond Ge and F₂ molecules.", "Our list of phases has no other structure of this formula, so none was compared.", "r²SCAN puts Cu's and Ag's filled d levels too high, so such a compound's gap is typically 1 to 2 eV too narrow, and can close."], "caution": "Some of these results are doubtful; see the notes after them.", "values": {"formation_energy_eV_per_atom": -1.929, "energy_above_hull_meV_per_atom": 151, "cohesive_energy_eV_per_atom": 3.81, "band_gap_eV": 0.0, "states_at_fermi_level_per_eV_per_atom": 0.07, "unenhanced_sommerfeld_coefficient_mJ_per_K2_per_mol_of_atoms": 0.16, "density_g_per_cm3": 4.66, "volume_Å3_per_atom": 12.42, "magnetic_order": "none", "dimensions_of_bonding": 3, "is_polar": false, "nearest_neighbours_Å": {"Ge–F": 1.8, "Cu–F": 2.17}, "neighbours": {"Cu": "6 F (2 at 2.17, 2 at 2.25 and 2 at 2.27 Å) and 1 Cu at 2.67 Å [CuF₆ octahedron, angles 68 to 104°]", "Ge": "6 F (2 at 1.80 and 4 at 1.82 Å) [GeF₆ octahedron]", "F1": "1 Ge at 1.80 Å and 2 Cu at 2.17 Å", "F2": "1 Ge at 1.82 Å and 2 Cu at 2.25 and 2.27 Å"}, "shortest_distances_of_other_pairs_Å": {"Cu–Ge": 3.19}, "lowest_mixture_of_other_formulas": [{"formula": "CuGeF6", "space_group": "P-1", "share_of_atoms": 0.889, "formation_energy_eV_per_atom": -2.34, "structure_is_by_analogy": true}, {"formula": "Cu", "share_of_atoms": 0.111}], "energy_above_that_mixture_meV_per_atom": 151}, "structure": {"cell": {"a": 4.971, "c": 9.049}, "sites": [["Cu", "4e", 0, 0, 0.3527], ["Ge", "2a", 0, 0, 0], ["F", "4f", 0.2567, 0.2567, 0], ["F", "8j", 0.3194, 0.3194, 0.3558]], "relaxed_in": "r²SCAN", "before_relaxation": {"source": "a calculated one from the Alexandria database", "space_group": "P4_2/mnm", "cell": {"a": 4.903, "c": 9.598}, "sites": [["Cu", "4e", 0, 0, 0.3413], ["Ge", "2a", 0, 0, 0], ["F", "4f", 0.2677, 0.2677, 0], ["F", "8j", 0.3123, 0.3123, 0.3574]]}}, "notes_on_the_results": {"notes": ["The states at the Fermi level are averaged over about 0.1 eV. Its bands overlap so little that this average may be what gives it most of them, so they and the Sommerfeld coefficient are only rough.", "Through its 6 F, Cu shares edges with 1 Cu and 1 Ge, and corners with 4 Cu (Cu–F–Cu 123°) and 4 Ge. Through its 6 F, Ge shares edges with 2 Cu, and corners with 8 Cu.", "No lower state came from starting with parallel or opposed spins.", "It has no gap, as the valence and conduction bands overlap, by at least 0.04 eV."]}, "run_times": {"relaxation_and_ground_state": ["The learned potential PET-MAD, first guess at the structure, which DFT may not use (18 atoms): 13 s on 4 vCPUs (AMD EPYC).", "r²SCAN single point, 7 runs (18 atoms): from 12 s (128 k-points, light settings) to 28 s (128 k-points, spin-polarised, light settings) on 4 vCPUs (AMD EPYC), summing to 2.5 min.", "r²SCAN single point, 3 runs (spin-polarised, light settings): from 7 s (18 atoms, 128 k-points) to 18 s (36 atoms, 64 k-points) on 16 vCPUs (AMD EPYC), summing to 35 s.", "r²SCAN relaxation (18 atoms, 192 k-points, 4 steps): 11 s on 16 vCPUs (AMD EPYC).", "r²SCAN single point with band energies, 2 runs (18 atoms, 192 k-points): 13 s (bands at 123 k-points) and 18 s (bands at 334 k-points) on 16 vCPUs (AMD EPYC).", "r²SCAN single point with band energies (18 atoms, 192 k-points, bands at 29 k-points): 19 s on 4 vCPUs (AMD EPYC).", "Together these used 32 vCPU-minutes."]}}